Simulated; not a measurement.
{"material": "amorphous Nb₀.₉Er₀.₁O₁.₇₅N₀.₄₄ on 4H-SiC", "family": "amorphous insulators on GaN and silicon carbide", "design": {"channel": "4H-SiC", "host": "Nb", "guest": "Er", "share": 0.1, "nitrogen": 0.2}, "what": "band alignment of amorphous Nb₀.₉Er₀.₁O₁.₇₅N₀.₄₄ on 4H-SiC(0001)", "method": "The line-up is the mean of 10 stacks in r²SCAN, and the insulator's edges are the median of 6 vibrating cells in dielectric-dependent PBE0. All were quenched with the learned potential PET-MAD. The channel's edges are HSE06's, with spin–orbit coupling. The code is our DFT code, but for the channel's lattice and spin–orbit shift and the permittivity, which are VASP's. The interfaces are abrupt, with no interlayer. A stack has a gap if r²SCAN gives it over 0.3 eV at its one k-point. The others are averaged in, and the barriers are unsound if they are the majority. The optical permittivity is from r²SCAN in VASP.", "check_against_measurements": {"summary": "Barriers for holes were compared with 18 photoemission values from three groups, mostly of simple oxides on GaN. A change of insulator within one group's values was 0.63 eV off, against 1.03 eV for predicting no change, but among the metal oxides alone it was hardly better than predicting no change. Barriers for electrons failed the same check (1.6 eV off, no better than no change), and oxynitrides, the interface's own dipole and the other properties are unchecked.", "properties": {"barrier for holes": {"bar": "missed, with an error in a change of 0.63 eV, where 0.5 was allowed and predicting no change gives 1.03", "least_change_taken_as_resolved": "0.65 eV"}}, "failed": {"barrier for electrons": "an error in a change of 1.63 eV, against a bar of 0.50 and 1.60 for predicting no change"}}, "known_limit": "Against 12 measured cases on GaN and SiC, ten of this method's conduction edges were within about 0.8 eV, as often high as low. MgO's was about 3 eV too low, and that of an oxide of Al and Ti 1.5 eV too high. So a change in the barrier for electrons between insulators was no better than predicting none. Where our DFT code holds a lanthanide's 4f shell in the core, it uses pslibrary's PAW files with an added f projector. That projector was set by agreement with VASP, so a repeat in VASP isn't wholly independent.", "caveats": ["The learned potential treated Er as Y. DFT has Er with its 4f shell in the core, so the edges leave out any 4f levels.", "By our own rule, a cell is partly crystallised if its cations' strongest Bragg peak is over half a perfect crystal's. Glassy ones have 0.15 to 0.4 of it, and some lie between.", "The hybrid's gaps of these glasses can miss those of real films by about 2 eV either way. Silica's is 9.9 eV against a measured 8.9 (Afanas'ev and Stesmans, 2000), and MgO's barriers on GaN are 2.3 eV for holes and 0.1 for electrons, against a measured 1.2 and 2.8 (Supardan and colleagues, 2019)."], "percent_of_stacks_with_a_gap": 100.0, "channel_gap_ev": 3.137, "values": {"electron_barrier_ev": -0.578, "hole_barrier_ev": 1.254, "insulator_gap_ev": 3.813}, "standard_errors_of_sampling": {"electron_barrier_ev": 0.138, "hole_barrier_ev": 0.127, "insulator_gap_ev": 0.065}, "partly_crystallised_but_counted_with_the_rest": {"stacks": "0 of 10", "cells_of_the_glass": "0 of 6"}, "definitions": "The barrier for holes is the channel's valence edge less the insulator's, and that for electrons is the insulator's conduction edge less the channel's. By our own rule, the glass's valence edge passes over one filled level for every 20 anions, which in oxides usually puts it 0.2 to 0.7 eV under the highest, and with nitrogen can put it further. Its conduction edge passes over up to as many empty levels that are spread over fewer than ten atoms.", "run_times": ["r²SCAN and HSE06 on the channel's crystal in our DFT code (8 atoms): 8 s on 16 vCPUs (Intel Xeon).", "melt, quench and vibrations of the glass with PET-MAD, 6 runs (102 atoms): 1,256 to 2,113 s each on 4 vCPUs (AMD EPYC).", "r²SCAN relaxation of the glass in our DFT code, 6 runs (102 atoms): 345 to 819 s each on 16 vCPUs (Intel Xeon).", "levels of the glass in our DFT code, once with HSE06 and twice with dielectric-dependent PBE0, 6 runs (102 atoms): 449 to 739 s each on 16 vCPUs (Intel Xeon).", "melt and quench of the insulator on the channel with PET-MAD, 10 runs (274 atoms): 526 to 1,353 s each on 16 vCPUs (AMD EPYC, Intel Xeon).", "r²SCAN relaxation of the stack in our DFT code, 10 runs (370 atoms): 293 to 1,108 s each on 16 vCPUs (Intel Xeon)."]}